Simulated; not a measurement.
{"formula": "Sc3BO6", "space_group": "Cmc2_1", "property": "relaxed structure and formation energy", "method": {"name": "r²SCAN", "program": "dft", "known_error": "On oxides and halides in our tests, it missed measured formation enthalpies by 0.07 eV per atom and volumes by 1% on average. Its competing phases and elements may have used any of our builds. Put on one zero, their energies agreed within 0.13 meV per atom in nine of ten, but about one magnetic run in fifty ended in another state."}, "notes": ["A learned potential took the relaxation's first steps, and DFT finished it. No distortion of lower symmetry was looked for, except any that an order of spins or orbitals brings, so the crystal may be unstable against one.", "The hull is built from a list of measured and predicted phases of these elements, in the same method. Most of those were relaxed by a learned potential and then loosely by DFT, which in a few left the potential's cell as it was.", "In our tests the cohesive energies of 22 transition metals missed by 0.4 eV per atom on average, and a compound carries its elements' errors in proportion.", "A label such as Sc1 counts that element's sites, in the structure's order.", "The formation energy is relative to hcp Sc (ferromagnetic in r²SCAN, unlike the real metal; the moments lower that metal by about 40 meV per Sc atom), α-rhombohedral B and O₂ molecules.", "Our list of phases has no other structure of this formula, so none was compared.", "The gap in r²SCAN is typically 20 to 30% too narrow, by our tests."], "values": {"formation_energy_eV_per_atom": -3.509, "energy_above_hull_meV_per_atom": 56, "cohesive_energy_eV_per_atom": 7.04, "band_gap_eV": 4.32, "gap_is_direct": false, "least_direct_gap_eV": 4.33, "density_g_per_cm3": 3.98, "volume_Å3_per_atom": 10.08, "magnetic_order": "none", "dimensions_of_bonding": 3, "is_polar": true, "nearest_neighbours_Å": {"B–O": 1.49, "Sc–O": 2.01}, "neighbours": {"Sc1 and Sc2": "7 O at 2.01 to 2.44 Å", "B": "4 O (1 at 1.49 and 3 at 1.50 Å)", "O1 and O3": "1 B at 1.49 to 1.50 Å and 3 Sc at 2.11 to 2.44 Å", "O2": "1 B at 1.50 Å and 4 Sc (2 at 2.30 and 2 at 2.43 Å)", "O4": "4 Sc (1 at 2.01, 2 at 2.07 and 1 at 2.10 Å)"}, "shortest_distances_of_other_pairs_Å": {"Sc–Sc": 3.11}, "lowest_mixture_of_other_formulas": [{"formula": "Sc2O3", "space_group": "Ia-3", "share_of_atoms": 0.5, "formation_energy_eV_per_atom": -3.857, "structure_is_from": "the Materials Project"}, {"formula": "ScBO3", "space_group": "R-3c", "share_of_atoms": 0.5, "formation_energy_eV_per_atom": -3.273, "structure_is_from": "the Materials Project"}], "energy_above_that_mixture_meV_per_atom": 56}, "structure": {"cell": {"a": 8.159, "b": 10.212, "c": 4.84}, "sites": [["Sc", "4a", 0, 0.1021, 0], ["Sc", "8b", 0.1903, 0.3933, 0.0569], ["B", "4a", 0, 0.3044, 0.6066], ["O", "4a", 0, 0.2942, 0.3001], ["O", "4a", 0, 0.4411, 0.72], ["O", "8b", 0.1447, 0.24, 0.742], ["O", "8b", 0.1617, 0.0198, 0.281]], "relaxed_in": "r²SCAN", "before_relaxation": {"source": "a calculated one from the Alexandria database", "space_group": "Cmc2_1", "cell": {"a": 8.23, "b": 10.324, "c": 4.879}, "sites": [["Sc", "4a", 0, 0.1012, 0], ["Sc", "8b", 0.1905, 0.3929, 0.0589], ["B", "4a", 0, 0.3043, 0.6093], ["O", "4a", 0, 0.2958, 0.3037], ["O", "4a", 0, 0.4398, 0.726], ["O", "8b", 0.1445, 0.2396, 0.744], ["O", "8b", 0.1618, 0.0198, 0.282]]}}, "notes_on_the_results": {"notes": ["Through its 7 O, Sc1 shares edges with 8 Sc and 1 B, and corners with 2 Sc and 1 B. Through its 7 O, Sc2 shares a face with 1 Sc, edges with 5 Sc and 1 B, and corners with 5 Sc and 3 B. Through its 4 O, B shares edges with 3 Sc, and corners with 7 Sc.", "The relaxed crystal is itself among the listed phases, one from Alexandria.", "No moments survive from a start with parallel spins.", "The band gap is indirect, from the zone-boundary point k = (0, 1, 0) to a point near k = (0, 1, 0.16). At their nearest, the two edges' k-points lie 0.21 Å⁻¹ apart. The least direct gap lies at the zone-boundary point k = (0, 1, 0). Here k is in the reciprocal axes of the conventional cell."]}, "run_times": {"relaxation_and_ground_state": ["The learned potential PET-MAD, first guess at the structure, which DFT may not use (20 atoms): 16 s on 4 vCPUs (AMD EPYC).", "r²SCAN single point, 2 runs (20 atoms): 25 s (192 k-points) and 32 s (54 k-points, spin-polarised) on 4 vCPUs (AMD EPYC).", "r²SCAN relaxation (20 atoms, 54 k-points, 5 steps): 11 s on 16 vCPUs (AMD EPYC).", "r²SCAN single point with band energies (20 atoms, 54 k-points, bands at 77 k-points): 11 s on 16 vCPUs (AMD EPYC).", "r²SCAN single point with band energies, 2 runs (20 atoms, 54 k-points): 19 s (bands at 34 k-points) and 24 s (bands at 18 k-points) on 4 vCPUs (AMD EPYC).", "Together these used 14 vCPU-minutes."]}}